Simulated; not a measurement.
{"formula": "SiHTe", "space_group": "C2/m", "property": "orbital make-up of the electronic states", "method": {"name": "r²SCAN+rVV10, with Löwdin's projections of the states", "program": "our DFT code", "known_error": "In our tests on 61 crystals, our DFT code and VASP agreed within 0.05 eV on a centre and 1 point on a share nine times in ten, but another choice of orbitals often changes a share by 10 to 60% of itself, and typically moves a centre by 0.1 eV, or by 0.3 for an early metal's d and 0.7 for a metal's p."}, "notes": ["Our DFT code projects the states on free atoms' orbitals, made orthogonal by Löwdin's method, and our own script averages over energy, so counts and shares are approximate.", "A shell's centre is the mean energy of the middle 80% of its filled states, over all its element's atoms, and its marks are the means around their 10% and 90% points. Its count includes its share of the bonds, so a formally empty shell has one too.", "Energies are from the valence-band top, and states are counted down to −12 eV, or −17 for Si 3p, Te 5s and Te 5p. A shell may have gaps between its marks, so its centre is a mean and needn't be a level. Weight in a distant band can pull a mark far out, and the centre too.", "The shares of the highest filled and the lowest empty state are means over any states that are degenerate with them. Those within 0.3 eV can differ, since a flatter band nearby can outweigh that state.", "These states are calculated without spin–orbit coupling, which would split Te 5p.", "The remaining notes are on the crystal's structure and ground state.", "The gap in r²SCAN+rVV10 is typically 20 to 30% too narrow, by our tests."], "caution": "Some of these results are doubtful; see the notes after them.", "structure": {"cell": {"a": 12.004, "b": 3.819, "c": 9.062, "beta": 128.4}, "sites": [["Si", "4i", 0.0448, 0, 0.4179], ["H", "4i", 0.2032, 0, 0.5506], ["Te", "4i", 0.4429, 0, 0.1871]], "relaxed_in": "r²SCAN+rVV10", "starting_structure": "a calculated one from the Alexandria database"}, "values": {"filled_shells": {"Si 3p": {"electrons_per_atom": 2.6, "centre_eV": null, "lower_mark_eV": null, "upper_mark_eV": -2.0}, "H 1s": {"electrons_per_atom": 1.0, "centre_eV": -5.03, "lower_mark_eV": -8.3, "upper_mark_eV": -2.1}, "Te 5s": {"electrons_per_atom": 1.8, "centre_eV": -10.73, "lower_mark_eV": -12.3, "upper_mark_eV": -5.4}, "Te 5p": {"electrons_per_atom": 4.3, "centre_eV": -2.18, "lower_mark_eV": -5.3, "upper_mark_eV": -0.5}}, "shares_within_0.3_eV_of_the_valence_band_top_percent": {"Te 5p": 82, "Si 3p": 7, "H 1s": 5, "Te 5s": 1, "the rest": 6}, "shares_within_0.3_eV_of_the_conduction_band_bottom_percent": {"Te 5p": 34, "Si 3p": 29, "Te 5s": 4, "H 1s": 1, "the rest": 32}, "shares_of_the_highest_filled_state_percent": {"Te 5p": 85, "H 1s": 6, "Si 3p": 4, "the rest": 6}, "shares_of_the_lowest_empty_state_percent": {"Te 5p": 38, "Si 3p": 17, "H 1s": 1, "the rest": 44}}, "ground_state": {"method": "r²SCAN+rVV10", "program": "our DFT code", "energy_above_hull_meV_per_atom": 54, "magnetic_order": "none"}, "notes_on_the_results": {"notes": ["Part of Si 3p lies far down, among the s bands, which pull its lower mark down to −9.7 eV, and can pull its centre too, which comes out at −4.14 eV, so neither is given as a value.", "The rest of the states lies in shells that aren't named, such as most elements' outer s, or in no orbital, as between the atoms. At the lowest empty state it is so large that the named shells are a poor description."]}, "run_times": {"this_property": ["Our DFT code, r²SCAN+rVV10 single point with density of states (6 atoms, 7×7×7 k-mesh, 16×16×16 k-mesh for the density of states): 26 s on 16 vCPUs (Intel Xeon)."]}}